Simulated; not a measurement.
{"material": "amorphous Ti₃₇Hf₃₂Al₃₁ oxide", "nominal_atomic_percent": {"Al": 10.9, "Hf": 11.25, "O": 64.85, "Ti": 13.01}, "how_its_cells_were_made": "The learned potential PET-MAD-S 1.6 cooled 6 melts of about 100 atoms (starting temperature 4000 to 4300 K) at 88 to 95 K/ps, with its pressure corrected to DFT's, to 45% of their starting temperature, and then to 300 K in a few ps. VASP, in r²SCAN+rVV10 without spin, then relaxed each glass's atoms and volume at 0 K. Springs kept the hot anions from pairing. So fast a quench leaves more disorder than a real glass has, and the composition may really crystallise or unmix.", "cell": "Number 1 of 6. One cell's values scatter about the glass's.", "atoms_in_the_cell": {"Al": 10, "Hf": 11, "O": 63, "Ti": 13}, "structure": {"method": "A learned potential's quench, last relaxed in r²SCAN+rVV10 by our DFT code.", "cubic_cell_side_angstrom": 10.313, "positions_angstrom": {"Al": [[2.98, 9.04, 8.33], [2.31, 6.74, 0.8], [3.24, 4.83, 6.77], [5.15, 8.15, 4.25], [8.96, 5.58, 8.15], [8.12, 3.45, 5.19], [4.14, 1.16, 9.63], [1.26, 3.74, 8.75], [7.96, 0.7, 0.09], [0.98, 6.72, 7.01]], "Hf": [[0.7, 0.97, 9.82], [7.76, 5.41, 0.62], [3.09, 10.02, 2.24], [9.16, 2.69, 2.09], [9.57, 1.22, 7.01], [9.94, 8.21, 9.1], [2.53, 3.42, 1.78], [5.22, 8.48, 0.45], [7.24, 0.61, 3.7], [7.68, 7.9, 6.17], [4.69, 2.94, 4.25]], "O": [[4.24, 4.7, 5.35], [4.06, 2.8, 0.08], [2.51, 3.76, 3.99], [1.1, 8.1, 5.73], [5.77, 1.78, 2.83], [7.84, 8.56, 8.12], [5.95, 1.38, 5.23], [7.39, 5.99, 2.93], [1.48, 0.11, 4.63], [6.54, 2.05, 10.08], [0.79, 7.64, 0.45], [1.94, 5.65, 6.03], [8.9, 9.92, 5.8], [0.74, 2.55, 2.76], [1.4, 0.16, 1.26], [9.14, 7.6, 2.1], [9.49, 4.78, 1.81], [8.2, 4.22, 9.16], [7.55, 5.85, 7.0], [9.51, 9.88, 3.17], [6.82, 7.23, 0.73], [4.53, 3.9, 2.4], [7.36, 3.63, 1.71], [0.11, 10.08, 8.21], [4.16, 9.72, 4.21], [3.11, 5.62, 9.97], [7.85, 0.87, 1.86], [0.41, 5.15, 8.12], [6.46, 3.98, 5.01], [1.67, 7.81, 8.3], [0.35, 2.21, 5.59], [9.18, 4.7, 4.68], [5.38, 8.17, 2.48], [0.42, 2.29, 8.23], [8.25, 2.79, 6.81], [9.02, 7.53, 4.66], [3.44, 1.84, 5.53], [5.78, 3.7, 7.76], [4.68, 8.66, 8.83], [4.43, 0.16, 0.79], [8.89, 6.54, 9.66], [6.05, 9.39, 6.5], [2.63, 0.33, 9.13], [9.33, 1.94, 0.24], [2.4, 5.48, 2.08], [8.44, 2.17, 4.02], [1.57, 8.64, 3.0], [7.89, 0.9, 8.4], [5.82, 4.8, 0.04], [3.12, 1.66, 2.82], [3.28, 8.18, 0.98], [9.47, 9.71, 0.18], [5.02, 0.95, 8.04], [9.6, 7.16, 7.26], [5.96, 6.96, 5.4], [1.45, 3.04, 0.09], [6.93, 8.91, 4.12], [3.28, 9.46, 6.63], [4.5, 5.76, 7.64], [3.5, 7.29, 4.39], [6.7, 9.74, 10.18], [0.83, 6.26, 3.79], [2.89, 3.73, 8.05]], "Ti": [[4.39, 4.61, 9.24], [5.74, 2.91, 1.32], [2.53, 8.91, 5.01], [5.89, 5.28, 6.31], [2.46, 5.69, 4.06], [0.18, 8.95, 1.77], [4.64, 0.56, 6.21], [7.17, 2.85, 8.47], [1.63, 2.02, 4.4], [6.48, 9.75, 8.28], [10.07, 9.08, 4.68], [9.42, 5.88, 3.39], [7.33, 7.68, 2.52]]}}, "density": {"method": "The volume that VASP's r²SCAN+rVV10 gave after the learned potential's quench.", "known_error": "It was 4% from the measured density (root mean square) in 45 oxide glasses and dense films.", "g_per_cm3": 5.85}, "thermal_conductivity": {"method": "Calculated by the harmonic theory of Allen and Feldman, in r²SCAN+rVV10 without spin, by our plane-wave PAW DFT code. That relaxed the cell's atoms again at its volume, to 0.003 eV/Å, and found its force constants by perturbation theory, at 500 eV and Γ. They were interpolated to 4×4×4 wavevectors, with the long-ranged forces of the Born charges. A mode's diffusivity sums its couplings to the others by the heat flux, and we gave that sum's delta function a Gaussian's standard deviation of 1.3 meV, which is four spacings of the lower half of the modes. The modes have Bose–Einstein statistics, and the structure is frozen at every temperature. Anharmonicity, the long free paths of sound waves, any electrons' heat and a film's interfaces are left out.", "known_error": "It usually reads low, and it failed its check on films. For about 55 bulk oxide glasses at room temperature, it gave a median 0.8 of the measured value, and 0.65 to 1.1 for eight in ten. About a quarter of those were measured as diffusivities, which we multiplied by our own heat capacities. For 19 oxide and nitride films the median was 0.8 too, but that range was 0.5 to 1.6, and it predicted the changes between one laboratory's films no better than assuming none. In–Zn and In–Ga–Zn oxides read 0.45 to 0.75, and no oxide of Hf or Zr could be checked. Other temperatures are nearly unchecked, and the cold values can be much lower still, as Si₃N₄'s was at 100 K.", "at_300_k_w_per_m_k": 0.971, "along_x_y_and_z_at_300_k_w_per_m_k": [1.05, 0.911, 0.954], "by_temperature_w_per_m_k": {"100 K": 0.394, "150 K": 0.601, "200 K": 0.762, "250 K": 0.883, "300 K": 0.971, "400 K": 1.08, "500 K": 1.15, "600 K": 1.19}}, "dielectric_response": {"method": "Perturbation theory in r²SCAN+rVV10 by our DFT code, on a shifted 2×2×2 mesh, with the ions' part from the harmonic modes at Γ. One soft mode can dominate that part in a cell.", "known_error": "These weren't themselves checked against measurements. In 356 oxide cells both constants were a median 2% above those of a method in VASP, whose static constant erred by about 25% against measured oxides. That one was 1.6 to 1.8 times too high for five of nine films with much La or Zr, and only 0.4 to 0.6 of the four highest measured constants, those of Nb₂O₅, SrTa₂O₆, LaLuO₃ and a bismuth borate.", "electronic_dielectric_constant": 4.42, "static_dielectric_constant": 20.1, "mean_born_charges_e": {"Al": 3.18, "Hf": 5.02, "O": -2.37, "Ti": 4.79}}, "run_times": ["r²SCAN+rVV10 relaxation, perturbation theory with a field and Allen–Feldman sums in our DFT code (97 atoms): 524 s on 16 vCPUs (AMD EPYC)."]}